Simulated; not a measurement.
{"formula": "Ca3Al2Si3O12", "space_group": "Ia-3d", "property": "electronic permittivity and Born charges", "method": {"name": "HSE06 perturbation theory, with the ions held, on the structure from r²SCAN", "program": "dft", "known_error": "In our tests of HSE06 on 19 crystals without moments, the electronic permittivity was typically 2% from the measured one, and at worst 35% too low."}, "notes": ["The indices and the reflectance, at normal incidence, hold well below the gap and above the vibrations, and the polarisability is by Clausius and Mossotti's relation.", "Tensors have x along a and y in the plane of a and b, and a Born tensor is that of the atom at its site's listed position, with a row for each direction of the field.", "The structure's stability wasn't tested in HSE06.", "The remaining notes are on the crystal's structure and ground state.", "The gap in r²SCAN is typically 20 to 30% too narrow, by our tests."], "values": {"electronic_permittivity": 2.98, "refractive_index": 1.73, "principal_refractive_indices": [1.726, 1.726, 1.726], "birefringence": 0.0, "reflectance_below_the_gap": 0.071, "electronic_polarisability_Å3_per_formula_unit": 19.7, "electronic_permittivity_tensor": [[2.98, 0, 0], [0, 2.98, 0], [0, 0, 2.98]], "born_charges_e": [{"site": "Ca", "mean": 2.38, "tensor": [[2.64, 0, 0], [0, 2.26, 0.17], [0, 0.17, 2.26]]}, {"site": "Al", "mean": 3.2, "tensor": [[3.2, -0.24, -0.11], [-0.11, 3.2, -0.24], [-0.24, -0.11, 3.2]]}, {"site": "Si", "mean": 3.17, "tensor": [[3.4, 0, 0], [0, 3.06, -0.05], [0, 0.05, 3.06]]}, {"site": "O", "mean": -1.92, "tensor": [[-1.92, 0.09, -0.32], [0.11, -1.63, 0.14], [-0.38, 0.15, -2.21]]}]}, "measured": ["The measured refractive index is 1.734, for sodium light, at 298 K, by matching an immersion liquid, on fine grains (Skinner, 1956).", "An index that is measured with visible or near-infrared light lies above its long-wavelength limit, and the more so the nearer the light is to the gap.", "Measured: refractive index 1.734 (grossular, at 589 nm, approximate).", "Measured: refractive index 1.734 (grossular garnet, at 589 nm).", "Measured: refractive index 1.74 (grossular garnet, at 589 nm, natural mineral)."], "structure": {"cell": {"a": 11.846}, "sites": [["Ca", "24c", 0.125, 0, 0.25], ["Al", "16a", 0, 0, 0], ["Si", "24d", 0.375, 0, 0.25], ["O", "96h", 0.0383, 0.0451, 0.6512]], "relaxed_in": "r²SCAN", "starting_structure": "a measured one from the Crystallography Open Database"}, "ground_state": {"method": "r²SCAN", "program": "dft", "energy_above_hull_meV_per_atom": 0, "magnetic_order": "none"}, "run_times": {"this_property": ["HSE06 single point (80 atoms, 2×2×2 k-mesh): 42 s on 16 vCPUs (Intel Xeon).", "HSE06 DFPT permittivity and Born charges with their ground state (80 atoms, 2×2×2 k-mesh, further k-points of its own for the field's response): 70 s on 32 vCPUs (AMD EPYC).", "Together these used 49 vCPU-minutes."]}}